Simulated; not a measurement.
{"material": "Nb₃In on 6H-SiC(0001)", "family": "contacts to silicon carbide", "design": {"semiconductor": "6H-SiC", "face": "(0001)", "contact": "Nb3In"}, "name": "Nb₃In on 6H-SiC(0001)", "semiconductor": "6H-SiC", "semiconductor_face": "(0001)", "contact": "Nb3In", "contact_structure": "relaxed from COD 1538629", "contact_space_group": "Pm-3n", "spin": "none, so any magnetic order is left out", "terminating_element": null, "segregated_element": null, "method": "Periodic cells of alternating semiconductor and contact, each with two interfaces and its own orientation of the contact, which takes the strain. The learned potential PET-MAD chose each cell's endings and arrangement. Our DFT code then relaxed all but the semiconductor's middle in r²SCAN (PAW, 480 eV). A barrier joins r²SCAN's Fermi level to the bulk's HSE06 band edges through the electrostatic potential in that middle, with spin–orbit coupling in the valence edge. It is the named face's, and the interface energy is the mean of that face's and the opposite one's. The interface energy is against the bulk semiconductor and the strained contact, whose strain energy is the learned potential's, at the chemical potentials given, which are in the middle of any range that is left free, and against the pure element for any added atoms. That with no reservoir has each cell at the potentials that favour it least, of those that the two crystals allow. A relaxation has settled once its forces are under 0.12 eV/Å and the next step promises under 0.03 eV, or once they are under 0.35 eV/Å and two steps have gained under 0.03 eV.", "check_against_measurements": {"summary": "This method failed its comparison with measurements on such contacts. Against 8 published barriers of cleanly laid or reacted contacts on bare 6H-SiC, it was 0.39 eV off (root mean square), and 0.18 eV too high on average. Seven more, on oxygen-covered 3C-SiC, were 0.71 eV too low. Over all 15, the difference between two contacts was 0.51 eV off, which is worse than the 0.41 eV of predicting none, and had the right sign in only 12 of 23 pairs that differ by 0.2 eV or more. Most compounds, and interface energies, are unchecked. The calculated gaps are 0.11 to 0.14 eV under the measured ones in Hara's thesis (Kyoto University). So these values are this method's, and aren't known to be a real contact's.", "properties": {}}, "notes": ["with one cell, the barrier is that of the arrangement found, and another search could give a different one", "on this polar face the barrier is rough, as the potential's slope in the semiconductor's middle is followed in a straight line to the face", "every interface is clean and at 0 K; the search lets the outer 3 to 4 Å of each crystal mix, which for a reactive metal can take up most or all of the contact, as that may be only 11 Å thick", "the search is short and can miss the lowest arrangement, and the barriers have no image lowering or band bending", "the k-mesh is shifted to leave out the zone's centre, so states at a band's very edge aren't sampled; a negative barrier means that the Fermi level lies in the band, and its size is rough", "VASP supplied the band edges' small steps from the k-mesh to the true extrema, and the spin–orbit shift", "the search could add or remove outer atoms, so the element that meets the contact needn't be the one that usually ends this face"], "electron_barrier_eV": 0.74, "hole_barrier_eV": 2.17, "hse06_band_gap_eV": 2.91, "interface_energy_J_per_m2": 1.35, "interface_energy_with_no_reservoir_J_per_m2": 1.4, "values_are": "means over the cells", "cells_without_a_result": 0, "barrier_standard_error_eV": 0.27, "barrier_standard_error_is": "from the 0.27 eV by which such a contact's cells usually scatter", "chemical_potentials_against_the_elements_eV": {"Si": -0.36, "C": -0.36, "Nb": -0.03, "In": -0.1}, "cells": [{"contact_face": "(210)", "contact_strains_percent": [3.7, 0.4], "area_angstrom2": 65.6, "formula": "C72In11Nb36Si73", "electron_barrier_eV": 0.74, "hole_barrier_eV": 2.17, "interface_energy_J_per_m2": 1.35, "rough_electron_barrier_at_the_opposite_face_eV": 1.39, "k_mesh": [6, 2, 1], "largest_force_eV_per_angstrom": 0.066, "relaxation_settled": true, "thickest_mixed_layer_angstrom": 0.0, "contact_atoms": 47, "contact_atoms_over_3.6_angstrom_from_the_semiconductors": 30, "structure_from_the_learned_potential": {"lattice_angstrom": [[0.0, 5.329, 0.0], [-12.307, 0.0, 0.0], [0.68, 1.991, 36.595]], "species": ["Nb", "Nb", "Nb", "Nb", "In", "Nb", "In", "Nb", "In", "Nb", "Nb", "Nb", "Nb", "Nb", "Si", "C", "C", "C", "C", "C", "C", "C", "C", "Si", "Si", "Si", "Si", "Si", "Si", "Si", "Si", "C", "C", "C", "C", "C", "C", "C", "C", "Si", "Si", "Si", "Si", "Si", "Si", "Si", "Si", "C", "C", "C", "C", "C", "C", "C", "C", "Si", "Si", "Si", "Si", "Si", "Si", "Si", "Si", "C", "C", "C", "C", "C", "C", "C", "C", "Si", "Si", "Si", "Si", "Si", "Si", "Si", "Si", "C", "C", "C", "C", "C", "C", "C", "C", "Si", "Si", "Si", "Si", "Si", "Si", "Si", "Si", "C", "C", "C", "C", "C", "C", "C", "C", "Si", "Si", "Si", "Si", "Si", "Si", "Si", "Si", "C", "C", "C", "C", "C", "C", "C", "C", "Si", "Si", "Si", "Si", "Si", "Si", "Si", "Si", "C", "C", "C", "C", "C", "C", "C", "C", "Si", "Si", "Si", "Si", "Si", "Si", "Si", "Si", "C", "C", "C", "C", "C", "C", "C", "C", "Si", "Si", "Si", "Si", "Si", "Si", "Si", "Si", "Nb", "Nb", "Nb", "Nb", "Nb", "Nb", "In", "In", "Nb", "In", "Nb", "Nb", "Nb", "Nb", "Nb", "In", "Nb", "Nb", "Nb", "In", "Nb", "Nb", "Nb", "In", "Nb", "Nb", "Nb", "In", "Nb", "Nb", "Nb", "In", "Nb"], "cartesian_positions_angstrom": [[-9.16, 1.526, -14.713], [-0.114, 2.974, -14.751], [-9.216, 4.242, -14.718], [-6.12, 2.894, -14.638], [-3.096, 3.071, -14.768], [-1.775, 0.43, -14.438], [-6.758, 0.211, -13.559], [-11.732, 0.179, -12.988], [-10.595, 2.812, -12.577], [-4.305, 1.548, -12.591], [-4.364, 4.255, -12.31], [-1.5, 2.948, -12.191], [-7.542, 2.822, -12.149], [-9.162, 0.066, -11.998], [-2.015, 0.295, -12.02], [-6.103, 3.547, -10.478], [-10.758, 0.879, -10.444], [-4.603, 0.813, -10.435], [-9.184, 3.62, -10.421], [-7.729, 0.983, -10.417], [-0.045, 3.532, -10.381], [-3.063, 3.519, -10.371], [-1.559, 0.9, -10.293], [-6.124, 1.755, -9.834], [-10.816, 4.442, -9.799], [-7.616, 4.513, -9.798], [-12.276, 1.761, -9.779], [-9.246, 1.843, -9.761], [-3.121, 1.751, -9.721], [-4.606, 4.414, -9.704], [-1.535, 4.419, -9.695], [-6.151, 1.778, -7.908], [-7.677, 4.459, -7.898], [-10.769, 4.436, -7.895], [-9.244, 1.795, -7.877], [-12.302, 1.765, -7.874], [-4.615, 4.43, -7.839], [-3.09, 1.765, -7.838], [-1.541, 4.43, -7.823], [-9.233, 0.006, -7.265], [-7.687, 2.672, -7.264], [-6.153, 0.014, -7.239], [-10.777, 2.668, -7.236], [-12.3, 5.324, -7.23], [-1.538, 2.646, -7.224], [-4.625, 2.653, -7.223], [-3.077, 5.322, -7.208], [-9.23, 0.001, -5.363], [-10.77, 2.667, -5.345], [-6.155, 5.334, -5.348], [-7.691, 2.669, -5.363], [-3.08, 5.324, -5.328], [-4.621, 2.662, -5.337], [0.003, -0.001, -5.341], [-1.538, 2.656, -5.337], [-10.765, 4.442, -4.72], [0.002, 1.775, -4.714], [-7.693, 4.443, -4.726], [-9.229, 1.778, -4.728], [-4.62, 4.44, -4.714], [-6.158, 1.779, -4.717], [-1.536, 4.437, -4.715], [-3.079, 1.774, -4.712], [-10.768, 4.441, -2.831], [0.0, 1.776, -2.831], [-7.692, 4.441, -2.831], [-9.23, 1.776, -2.831], [-4.615, 4.441, -2.831], [-6.153, 1.776, -2.831], [-1.538, 4.441, -2.831], [-3.077, 1.776, -2.831], [0.0, 3.553, -2.204], [-1.538, 0.888, -2.204], [-9.23, 3.553, -2.204], [-10.768, 0.888, -2.204], [-6.153, 3.553, -2.204], [-7.692, 0.888, -2.204], [-3.077, 3.553, -2.204], [-4.615, 0.888, -2.204], [0.0, 3.553, -0.317], [-1.538, 0.888, -0.317], [-9.23, 3.553, -0.317], [-10.768, 0.888, -0.317], [-6.153, 3.553, -0.317], [-7.692, 0.888, -0.317], [-3.077, 3.553, -0.317], [-4.615, 0.888, -0.317], [-9.23, 0.0, 0.314], [-10.768, 2.664, 0.314], [-6.153, 5.329, 0.314], [-7.692, 2.664, 0.314], [-3.077, 5.329, 0.314], [-4.615, 2.664, 0.314], [0.0, 0.0, 0.314], [-1.538, 2.664, 0.314], [-9.23, 0.0, 2.206], [-10.768, 2.664, 2.206], [-6.153, 5.329, 2.206], [-7.692, 2.664, 2.206], [-3.077, 5.329, 2.206], [-4.615, 2.664, 2.206], [0.0, 0.0, 2.206], [-1.538, 2.664, 2.206], [0.0, 3.553, 2.831], [-1.538, 0.888, 2.831], [-9.23, 3.553, 2.831], [-10.768, 0.888, 2.831], [-6.153, 3.553, 2.831], [-7.692, 0.888, 2.831], [-3.077, 3.553, 2.831], [-4.615, 0.888, 2.831], [-0.003, 3.553, 4.722], [-1.541, 0.891, 4.723], [-9.228, 3.556, 4.722], [-10.767, 0.889, 4.722], [-6.148, 3.55, 4.727], [-7.689, 0.888, 4.727], [-3.08, 3.554, 4.728], [-4.616, 0.886, 4.727], [-10.772, 4.44, 5.339], [0.0, 1.776, 5.34], [-7.684, 4.438, 5.343], [-9.228, 1.781, 5.339], [-4.615, 4.442, 5.355], [-6.151, 1.774, 5.351], [-1.542, 4.445, 5.343], [-3.081, 1.776, 5.347], [-10.775, 4.44, 7.233], [-12.305, 1.777, 7.235], [-9.227, 1.782, 7.234], [-1.542, 4.449, 7.238], [-7.682, 4.437, 7.24], [-3.083, 1.778, 7.245], [-6.152, 1.775, 7.258], [-4.616, 4.444, 7.264], [-9.228, 5.327, 7.828], [-1.539, 2.67, 7.847], [-0.005, 5.331, 7.862], [-10.77, 2.663, 7.858], [-7.69, 2.663, 7.866], [-3.072, 0.007, 7.878], [-4.616, 2.666, 7.884], [-6.157, 5.331, 7.886], [-9.224, 5.323, 9.701], [-1.541, 2.676, 9.727], [-10.771, 2.654, 9.761], [-0.009, 5.33, 9.767], [-3.069, 0.017, 9.789], [-4.617, 2.674, 9.796], [-7.687, 2.66, 9.786], [-6.165, 0.005, 9.811], [-10.752, 4.453, 10.337], [-9.221, 1.745, 10.349], [-3.044, 1.809, 10.391], [-4.601, 4.461, 10.388], [-7.726, 4.433, 10.39], [-0.04, 1.784, 10.377], [-1.539, 4.416, 10.399], [-6.157, 1.789, 10.437], [-10.773, 2.639, 12.264], [-3.025, 0.113, 12.375], [-12.303, 5.277, 12.343], [-4.488, 2.722, 12.414], [-6.204, 5.253, 12.411], [-7.822, 2.68, 12.513], [-9.34, 0.025, 12.846], [-1.262, 2.543, 13.415], [-5.981, 2.124, 14.484], [-4.566, 4.752, 14.812], [-10.901, 3.751, 14.854], [-1.53, 5.143, 14.85], [-7.534, 4.88, 14.946], [-11.115, 1.126, 14.919], [-3.45, 2.093, 15.353], [-8.493, 2.272, 15.926], [-1.072, 2.326, 16.542], [-9.088, 4.949, 17.17], [-6.006, 3.58, 17.171], [-12.125, 4.969, 17.227], [-5.98, 0.888, 17.163], [-2.84, 4.923, 17.2], [-10.869, 2.302, 17.708], [-3.542, 2.26, 18.323], [-8.478, 2.248, 18.966], [-4.248, 4.929, 19.478], [-1.117, 3.626, 19.5], [-7.244, 4.904, 19.539], [-1.086, 0.975, 19.492], [-10.254, 4.943, 19.507], [-6.023, 2.24, 20.064], [-10.918, 2.283, 20.664], [-3.695, 2.349, 21.302]]}, "structure_relaxed_in_r2scan": {"lattice_angstrom": [[0.0, 5.329, 0.0], [-12.307, 0.0, 0.0], [0.615, 2.0, 36.554]], "species": ["Nb", "Nb", "Nb", "Nb", "In", "Nb", "In", "Nb", "In", "Nb", "Nb", "Nb", "Nb", "Nb", "Si", "C", "C", "C", "C", "C", "C", "C", "C", "Si", "Si", "Si", "Si", "Si", "Si", "Si", "Si", "C", "C", "C", "C", "C", "C", "C", "C", "Si", "Si", "Si", "Si", "Si", "Si", "Si", "Si", "C", "C", "C", "C", "C", "C", "C", "C", "Si", "Si", "Si", "Si", "Si", "Si", "Si", "Si", "C", "C", "C", "C", "C", "C", "C", "C", "Si", "Si", "Si", "Si", "Si", "Si", "Si", "Si", "C", "C", "C", "C", "C", "C", "C", "C", "Si", "Si", "Si", "Si", "Si", "Si", "Si", "Si", "C", "C", "C", "C", "C", "C", "C", "C", "Si", "Si", "Si", "Si", "Si", "Si", "Si", "Si", "C", "C", "C", "C", "C", "C", "C", "C", "Si", "Si", "Si", "Si", "Si", "Si", "Si", "Si", "C", "C", "C", "C", "C", "C", "C", "C", "Si", "Si", "Si", "Si", "Si", "Si", "Si", "Si", "C", "C", "C", "C", "C", "C", "C", "C", "Si", "Si", "Si", "Si", "Si", "Si", "Si", "Si", "Nb", "Nb", "Nb", "Nb", "Nb", "Nb", "In", "In", "Nb", "In", "Nb", "Nb", "Nb", "Nb", "Nb", "In", "Nb", "Nb", "Nb", "In", "Nb", "Nb", "Nb", "In", "Nb", "Nb", "Nb", "In", "Nb", "Nb", "Nb", "In", "Nb"], "cartesian_positions_angstrom": [[-9.115, 1.523, -14.706], [-0.084, 3.029, -14.74], [-9.27, 4.28, -14.693], [-6.117, 2.883, -14.612], [-3.066, 3.061, -14.771], [-1.766, 0.401, -14.441], [-6.733, 0.197, -13.571], [-11.725, 0.163, -13.058], [-10.593, 2.784, -12.528], [-4.299, 1.523, -12.603], [-4.331, 4.25, -12.313], [-1.451, 2.965, -12.201], [-7.521, 2.852, -12.147], [-9.133, 0.037, -12.023], [-1.96, 0.313, -12.023], [-6.086, 3.542, -10.472], [-10.759, 0.879, -10.431], [-4.597, 0.832, -10.417], [-9.19, 3.6, -10.416], [-7.728, 0.981, -10.41], [-0.04, 3.532, -10.361], [-3.051, 3.531, -10.368], [-1.557, 0.899, -10.28], [-6.124, 1.756, -9.825], [-10.808, 4.444, -9.805], [-7.618, 4.509, -9.817], [-12.274, 1.76, -9.778], [-9.24, 1.828, -9.757], [-3.113, 1.764, -9.722], [-4.594, 4.426, -9.711], [-1.528, 4.424, -9.686], [-6.152, 1.78, -7.897], [-7.676, 4.455, -7.903], [-10.767, 4.436, -7.89], [-9.244, 1.793, -7.869], [-12.302, 1.763, -7.867], [-4.615, 4.433, -7.843], [-3.09, 1.773, -7.835], [-1.541, 4.437, -7.817], [-9.23, 0.004, -7.269], [-7.69, 2.671, -7.268], [-6.154, 0.013, -7.246], [-10.777, 2.67, -7.238], [-12.296, 5.326, -7.231], [-1.536, 2.65, -7.227], [-4.625, 2.657, -7.226], [-3.08, 5.328, -7.213], [-9.227, 0.001, -5.359], [-10.771, 2.666, -5.341], [-6.155, 5.334, -5.347], [-7.691, 2.67, -5.359], [-3.08, 5.326, -5.327], [-4.62, 2.664, -5.334], [0.005, -0.003, -5.336], [-1.537, 2.658, -5.333], [-10.764, 4.441, -4.723], [0.002, 1.774, -4.718], [-7.693, 4.443, -4.729], [-9.23, 1.778, -4.731], [-4.62, 4.441, -4.718], [-6.158, 1.78, -4.722], [-1.536, 4.437, -4.719], [-3.079, 1.775, -4.716], [-10.768, 4.441, -2.831], [0.0, 1.776, -2.831], [-7.692, 4.441, -2.831], [-9.23, 1.776, -2.831], [-4.615, 4.441, -2.831], [-6.153, 1.776, -2.831], [-1.538, 4.441, -2.831], [-3.077, 1.776, -2.831], [0.0, 3.553, -2.204], [-1.538, 0.888, -2.204], [-9.23, 3.553, -2.204], [-10.768, 0.888, -2.204], [-6.153, 3.553, -2.204], [-7.692, 0.888, -2.204], [-3.077, 3.553, -2.204], [-4.615, 0.888, -2.204], [0.0, 3.553, -0.317], [-1.538, 0.888, -0.317], [-9.23, 3.553, -0.317], [-10.768, 0.888, -0.317], [-6.153, 3.553, -0.317], [-7.692, 0.888, -0.317], [-3.077, 3.553, -0.317], [-4.615, 0.888, -0.317], [-9.23, 0.0, 0.314], [-10.768, 2.664, 0.314], [-6.153, 5.329, 0.314], [-7.692, 2.664, 0.314], [-3.077, 5.329, 0.314], [-4.615, 2.664, 0.314], [0.0, 0.0, 0.314], [-1.538, 2.664, 0.314], [-9.23, 0.0, 2.206], [-10.768, 2.664, 2.206], [-6.153, 5.329, 2.206], [-7.692, 2.664, 2.206], [-3.077, 5.329, 2.206], [-4.615, 2.664, 2.206], [0.0, 0.0, 2.206], [-1.538, 2.664, 2.206], [0.0, 3.553, 2.831], [-1.538, 0.888, 2.831], [-9.23, 3.553, 2.831], [-10.768, 0.888, 2.831], [-6.153, 3.553, 2.831], [-7.692, 0.888, 2.831], [-3.077, 3.553, 2.831], [-4.615, 0.888, 2.831], [-0.002, 3.551, 4.72], [-1.541, 0.89, 4.722], [-9.23, 3.555, 4.719], [-10.77, 0.888, 4.718], [-6.148, 3.55, 4.724], [-7.689, 0.89, 4.72], [-3.078, 3.554, 4.727], [-4.613, 0.884, 4.723], [-10.772, 4.439, 5.343], [0.0, 1.775, 5.346], [-7.685, 4.442, 5.34], [-9.232, 1.779, 5.338], [-4.614, 4.441, 5.361], [-6.148, 1.771, 5.35], [-1.54, 4.444, 5.348], [-3.08, 1.776, 5.352], [-10.774, 4.435, 7.234], [-12.305, 1.775, 7.239], [-9.235, 1.779, 7.224], [-1.542, 4.449, 7.238], [-7.68, 4.439, 7.225], [-3.08, 1.775, 7.246], [-6.147, 1.77, 7.245], [-4.617, 4.444, 7.268], [-9.224, 5.324, 7.833], [-1.539, 2.67, 7.859], [-0.004, 5.328, 7.868], [-10.77, 2.66, 7.876], [-7.689, 2.66, 7.839], [-3.072, 0.004, 7.894], [-4.616, 2.664, 7.887], [-6.16, 5.332, 7.901], [-9.218, 5.315, 9.698], [-1.536, 2.671, 9.732], [-10.761, 2.649, 9.789], [-0.008, 5.324, 9.766], [-3.068, 0.015, 9.804], [-4.621, 2.669, 9.781], [-7.685, 2.653, 9.716], [-6.17, 0.001, 9.823], [-10.749, 4.464, 10.353], [-9.178, 1.736, 10.369], [-3.05, 1.818, 10.41], [-4.607, 4.446, 10.419], [-7.734, 4.395, 10.397], [-0.048, 1.771, 10.412], [-1.53, 4.406, 10.431], [-6.176, 1.806, 10.459], [-10.719, 2.652, 12.264], [-3.017, 0.077, 12.368], [-12.273, 5.293, 12.402], [-4.492, 2.7, 12.457], [-6.256, 5.266, 12.387], [-7.875, 2.686, 12.684], [-9.338, 0.038, 12.817], [-1.212, 2.558, 13.386], [-6.015, 2.135, 14.565], [-4.6, 4.784, 14.79], [-10.887, 3.796, 14.837], [-1.557, 5.163, 14.803], [-7.568, 4.858, 14.938], [-11.169, 1.132, 14.864], [-3.425, 2.14, 15.294], [-8.524, 2.269, 15.958], [-1.12, 2.336, 16.533], [-9.113, 4.981, 17.147], [-6.053, 3.632, 17.2], [-12.158, 4.982, 17.192], [-5.925, 0.928, 17.105], [-2.854, 4.997, 17.165], [-10.912, 2.31, 17.667], [-3.561, 2.327, 18.281], [-8.5, 2.352, 18.979], [-4.299, 4.987, 19.446], [-1.167, 3.639, 19.462], [-7.288, 5.008, 19.516], [-1.132, 0.998, 19.435], [-10.286, 4.973, 19.461], [-6.027, 2.34, 20.003], [-10.974, 2.333, 20.586], [-3.725, 2.371, 21.243]]}}], "notes_on_the_results": {"notes": ["the search could add or remove atoms at the chemical potentials given, as if from a reservoir, and the interface energy includes what that gained; had the two crystals been their only source, with pure elements left over, the same cells would give 1.40 J/m², or less if those elements reacted in turn"]}, "run_times": ["structure search with the learned potential PET-MAD (192 atoms): 900 s on 16 vCPUs (AMD EPYC).", "r²SCAN relaxation in our DFT code (192 atoms): 566 s on 16 vCPUs (AMD EPYC).", "r²SCAN single point in our DFT code (192 atoms): 512 s on 16 vCPUs (AMD EPYC)."]}